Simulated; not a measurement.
{"formula": "Ca3SbBO3", "space_group": "P6_3/mmc", "property": "point defect", "of": {"defect": "Li on Ca's site", "site": ["Ca", "4f", "1/3", "2/3", 0.6135]}, "method": {"name": "HSE06 supercell at one k-point, with the atoms held where r²SCAN left them after a search in PBEsol, and corrected for its size", "program": "VASP 6.6.1, with our DFT code for the band gap and the permittivities, and pydefect 0.10.1 for the correction", "known_error": "Only two deep acceptors' levels were checked, which were 0.06 and 0.13 eV deeper than measured; it binds localised holes less deeply than our study in r²SCAN, by up to 2 eV in the widest gaps."}, "notes": ["Only the nearest neighbours are listed, so longer bonds may be left out.", "The remaining notes are on the crystal's structure and ground state.", "The gap in r²SCAN is typically 20 to 30% too narrow, by our tests.", "With spin–orbit coupling a gap in r²SCAN is usually too narrow, so it needn't be nearer the real one than the gap without."], "caution": "Some of these results are doubtful; see the notes after them.", "structure": {"cell": {"a": 5.132, "c": 12.781}, "sites": [["Ca", "2b", 0, 0, 0.25], ["Ca", "4f", "1/3", "2/3", 0.6135], ["Sb", "2a", 0, 0, 0], ["B", "2c", "1/3", "2/3", 0.25], ["O", "6h", 0.4879, 0.9758, 0.25]], "relaxed_in": "r²SCAN", "starting_structure": "a calculated one, made by putting other elements into a structure from the Materials Project or the Crystallography Open Database and relaxing it with the learned potential PET-OMat"}, "values": {"host_band_gap_eV": 2.89, "stable_charges": [0, -1], "further_charges_may_be_stable": true, "transition_levels": [{"charges": "0/-1", "above_valence_band_eV": null, "below_conduction_band_eV": null}]}, "ground_state": {"method": "r²SCAN", "program": "our DFT code", "energy_above_hull_meV_per_atom": 0, "magnetic_order": "none"}, "notes_on_the_results": {"notes": ["Charges from +1 to −1 were calculated, in a supercell of 64 atoms whose images lie 10.3 Å apart. There, at one mean-value k-point, away from Γ, VASP relaxed eight defect structures with PBEsol, and then, with r²SCAN, the best at each charge that the defect held. A relaxation stops, often at its first step in the second functional, once it is predicted to gain under 4 meV more in the first or 8 meV in the second, and that gain is counted. One that runs out of steps may have up to 50 meV left. The size correction (after Kumagai and Oba) uses a static permittivity of 10.0 to 13.8 by axis. Of two sites it is on the one that is lowest at a charge of −1, by 0.03 eV in PBEsol. Its other charges were started only there, and on another site its levels may differ.", "VASP then ran HSE06 on three of the defect's structures and on the perfect cell, with the atoms held. Those are the states that were stable in r²SCAN or might become so, and the hybrid hasn't tested any other charge. The valence-band top is the perfect cell's highest level, moved by r²SCAN's step from its k-point to the true top, and the gap of 2.9 eV is HSE06's by our DFT code. These values leave out spin–orbit coupling, which narrows the ground state's gap by 0.16 eV.", "As the Fermi level rises through the gap, the defect's charge goes from 0 to −1. (0/−1) isn't settled: at a charge of 0, the study in r²SCAN, with self-interaction taken out, traps its hole, and the hybrid binds it less than that study does, and by under 0.6 eV if at all, on a structure from that study. It isn't known whether the defect can turn positive.", "Counting from the valence-band top, the study from r²SCAN's energies, in the same gap, has (0/−1) at 0.86 eV. That study's energy at a charge of 0 isn't plain r²SCAN's, whose self-interaction tends to spread a carrier. The trapped hole's energy is taken from its orbital, as calculated in the same structure without that carrier.", "At a charge of −1, it has 3 O at 2.03 Å, where Ca had 3 O at 2.36 Å and 3 Sb at 3.30 Å (of which 3 Sb are now 3.58 Å away), and lies 0.5 Å off the site.", "With self-interaction taken out, the study in r²SCAN traps a hole 0.86 eV from the valence-band top, at a charge of 0. Methods can differ by half an eV or more on such a carrier, even on one structure.", "These further numbers aren't settled. A state at a charge of 0 isn't counted, since a carrier is bound less than in r²SCAN with its self-interaction taken out. If it is counted, then by HSE06's own states, at 0 and −1, (0/−1) lies 0.47 eV above the valence-band top.", "No starting structure put a second hole into the first one's distortion, so a state with two may lie lower than any here, which would deepen its level or add one.", "HSE06 often makes so wide a gap too narrow, by a few tenths of an eV or, in the widest, by over 2 eV, so levels may lie further from one edge or both than is given, and one just inside the true gap may be missed."]}, "run_times": {"this_property": ["Our DFT code, r²SCAN single point (16 atoms, 50 k-points): 10 s on 4 vCPUs (Intel Xeon).", "Our DFT code, HSE06 single point with band energies (16 atoms, 50 k-points, bands at 1 k-point): 49 s on 16 vCPUs (Intel Xeon).", "Our DFT code, r²SCAN single point with band energies (16 atoms, 108 k-points, bands at 4 k-points): 16 s on 4 vCPUs (Intel Xeon).", "Our DFT code, r²SCAN DFPT Γ-point phonons, permittivity and Born charges with their ground state (16 atoms, 81 k-points, further k-points of its own for the field's response): 46 s on 16 vCPUs (AMD EPYC).", "pydefect, finite-size charge corrections, 14 runs: 2 to 6 s each on 4 vCPUs (Intel Xeon), summing to 37 s.", "Its runs, timed or not, include those on the perfect crystal, and the semilocal search for the defect's structures."]}}